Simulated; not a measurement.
{"formula": "Ti2AuGa", "space_group": "P4/mmm", "property": "magnetic moments under pressure", "method": {"name": "r²SCAN, from cells of slightly less and more volume with the shape and atoms relaxed, at 0 K", "program": "dft", "known_error": "In our tests of r²SCAN on three strongly magnetic metals, the net moment's fall with pressure was within 12% of the measured one in two of them, but three times too small in YFe₂, and in 29 crystals whose d ln m/d ln V was 1 or more, another meta-GGA found no magnetic order in half, and typically differed by a factor of two in the rest."}, "notes": ["The values leave out spin–orbit coupling.", "The remaining notes are on the crystal's structure and ground state.", "r²SCAN can give a metal moments that are too large, or that the real one lacks, and can choose the wrong order."], "caution": "The crystal's structure or ground state is in some doubt; see the notes after the results.", "structure": {"cell": {"a": 2.887, "c": 7.811}, "sites": [["Ti", "2g", 0, 0, 0.2566], ["Au", "1c", 0.5, 0.5, 0], ["Ga", "1d", 0.5, 0.5, 0.5]], "relaxed_in": "r²SCAN", "starting_structure": "a calculated one from the Alexandria database"}, "values": {"log_moment_slope_with_log_volume": null, "hydrostatic_bulk_modulus_GPa": null}, "ground_state": {"method": "r²SCAN", "program": "dft", "energy_above_hull_meV_per_atom": 20, "magnetic_order": "antiferromagnetic", "kind_of_order_is_decided_in_this_method": false}, "notes_on_the_results": {"notes": ["The moments end in another state, even with no strain, so the numbers that follow may be far off, and don't count as results. With 2% less and more volume (steps of 0.02 in ln V), and the shape and atoms relaxed, in the same magnetic order, the pressure changes by +2.57 and −2.55 GPa, which is a bulk modulus of 128 GPa. Each 1% of volume changes a by 0.35% and c by 0.29%. The integral of the spin density's size, which is 0.47 μB per atom, changes by −7.44% when squeezed and by +2.99% when stretched, but some spins turn over, so no slope is given.", "The remaining notes are on the crystal's structure and ground state.", "The magnetic order is undecided, since the lowest states are too close to rank with confidence."]}, "run_times": {"this_property": ["r²SCAN relaxation in a fixed cell, 5 runs (8 atoms, 676 k-points, spin-polarised): from 17 s (1 step) to 27 s (3 steps) on 16 vCPUs (AMD EPYC), summing to 1.9 min."]}}